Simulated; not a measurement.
{"formula": "BaPdZn3", "space_group": "Cmcm", "property": "optical response and colour of a metal", "method": {"name": "r²SCAN", "program": "dft", "known_error": "In our tests on 21 metals, its reflectance near 633 nm missed the measured one by 4 percentage points in the median, but by 19 to 28 in copper, TiN and AuAl₂, and in an earlier test by 38 in VN."}, "notes": ["The spectrum is that of independent particles, without local fields or spin–orbit coupling. The free electrons' damping isn't calculated, but taken as 0.1 eV. The transitions between bands are smeared by 0.1 eV, and their lifetimes, which would smooth peaks and dips, are left out.", "A reflectance is a flat surface's at normal incidence, and the colour is that of its mirror reflection in daylight. They and ε are means over polarisations. The film is free-standing and has that mean ε, and the sunlight is AM1.5G. The sphere is far smaller than the wavelength, and a value for a range is a mean over photon energy.", "The lowest plasmon is taken as the first energy at which ε₁ rises through zero with an ε₂ under 2, or under 5 if that zero is sharp. The strongest peak of energy loss can lie far higher. Over 8 eV ε₁ often grazes zero, so the plasmon can be many eV wide, and another zero could have counted. Its energy hasn't been tested against measurement."], "values": {"unscreened_plasma_energy_of_free_electrons_eV": 3.78, "least_unscreened_plasma_energy_over_polarisations_eV": 2.99, "polarisation_of_plasmon_and_onset": "along b", "lowest_plasmon_eV": 10.2, "interband_onset_eV": null, "reflectance_percent": {"450 nm": 57, "550 nm": 63, "633 nm": 64, "650 nm": 64}, "permittivity_at_633_nm": {"ε1": -8.3, "ε2": 18}, "interband_ε2": {"0.5 eV": 65, "0.75 eV": 54, "1 eV": 38, "1.25 eV": 30, "1.5 eV": 25, "2 eV": 17, "3 eV": 8.7, "5 eV": 4.7}, "plasmonic_quality_−ε1/ε2_at_633_nm": 0.47, "colour_CIELAB": {"L*": 83, "a*": -1, "b*": 4, "C*": 5}, "sunlight_absorbed_by_an_opaque_piece_percent": 36, "daylight_through_a_10_nm_film_percent": 27, "width_of_hyperbolic_range_eV": 0.0, "absorption_of_a_small_sphere_in_water_um2_per_um3": {"400 to 700 nm": 20, "700 to 1350 nm": 4.6}, "mean_interband_ε2_from_800_to_2500_nm": 40}, "structure": {"cell": {"a": 6.484, "b": 11.74, "c": 5.527}, "sites": [["Ba", "4c", 0, 0.3893, 0.25], ["Pd", "4a", 0, 0, 0], ["Zn", "4c", 0, 0.8027, 0.25], ["Zn", "8g", 0.2121, 0.1414, 0.25]], "relaxed_in": "r²SCAN", "starting_structure": "a calculated one from the Alexandria database"}, "ground_state": {"method": "r²SCAN", "program": "dft", "energy_above_hull_meV_per_atom": 82, "magnetic_order": "none"}, "notes_on_the_results": {"notes": ["The free electrons' plasma energy is 3.78 eV (4.0 along a, 4.2 along b and 3.0 along c). The plasmon is given for light polarised along b, where the crystal conducts best. With the transitions between bands, the lowest plasmon lies at 10.20 eV, where that polarisation's ε₁ rises through zero and ε₂, with the free electrons' part, is 1.1.", "For light polarised along b, the ε₂ of the transitions between bands is already over 1 at 0.3 eV, the lowest energy that is looked at, so no onset is given. A clear window, in which it stays under 1 just above the plasmon, is looked for only where the plasmon lies under 5 eV.", "At 633 nm, by axis, ε is −10 + 15i along a, −15 + 17i along b and 0.54 + 21i along c. Depending on the polarisation, it reflects 66% along a, 72% along b and 54% along c, a contrast of 18 points.", "The absorption of a small sphere of it in water has no strong, clear peak between 0.5 and 5 eV, but rises to 106 μm² per μm³ by 5 eV. The sphere's plasmon needs ε₁ near −3.5 and a small ε₂.", "From 0.92 eV to 1.81 eV, ε₁ is negative for one polarisation and positive for another, and that is the widest of several such stretches. But to count as hyperbolic it has to be larger in size than ε₂ in both, and no such range is 0.05 eV wide. Within that stretch it comes nearest at 1.44 eV, where ε is −11 + 25i along a, −20 + 31i along b and 6.5 + 23i along c."]}, "run_times": {"this_property": ["r²SCAN single point with independent-particle optics (10 atoms, 300 k-points, 146 bands, k·p interpolation between the k-points): 1.9 min on 4 vCPUs (AMD EPYC)."]}}